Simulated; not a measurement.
{"formula": "AlSBr", "space_group": "Pca2_1", "property": "spin–orbit splittings at the band edges", "method": {"name": "r²SCAN with spin–orbit coupling", "program": "dft", "known_error": "In our tests on 11 semiconductors with no atom heavier than tellurium, r²SCAN's split-off energies were typically 5% under the measured ones (in Carrier and Wei, arXiv:cond-mat/0403409), while its gaps are usually too narrow, and its spin splittings have had only one test against measurement (Sakano et al., arXiv:1205.3005)."}, "notes": ["The bands, and so the gap, were made self-consistent with spin–orbit coupling, with no atom moved.", "Coordinates of k are in the reciprocal axes of the conventional cell.", "The remaining notes are on the crystal's structure and ground state.", "The gap in r²SCAN+rVV10 is typically 20 to 30% too narrow, by our tests."], "caution": "The crystal's structure or ground state is in some doubt; see the notes after the results.", "values": {"r²SCAN_gap_without_the_coupling_eV": 4.33, "r²SCAN_gap_with_the_coupling_eV": 4.2, "valence_top_at": "near k = (0.25, 0.5, 0)", "conduction_bottom_at": "near k = (0, 0, 0.42)", "valence_spin_splitting_meV": 220, "conduction_spin_splitting_meV": 0}, "structure": {"cell": {"a": 6.411, "b": 8.178, "c": 6.022}, "sites": [["Al", "4a", 0.0811, 0.1233, 0], ["S", "4a", 0.0811, 0.1095, 0.3804], ["Br", "4a", 0.0554, 0.6397, 0.3839]], "relaxed_in": "r²SCAN+rVV10", "starting_structure": "a calculated one, made by putting other elements into a structure from the Materials Project or the Crystallography Open Database and relaxing it with the learned potential PET-OMat"}, "ground_state": {"method": "r²SCAN+rVV10", "program": "dft", "energy_above_hull_meV_per_atom": 0, "magnetic_order": "none"}, "notes_on_the_results": {"notes": ["Without the coupling, neither edge is a threefold level that lies clear of the other bands, so no split-off energy is given.", "Spins at the valence edge: the band's two branches lie 220 meV apart, with their spins along [0 1 0]. The edge is a valley away from the k-points at which time reversal makes them meet, so it has no linear coefficient. Of such points the band comes nearest to the edge at Γ, 61 meV lower, near which its branches part by 2αk, with α of 0.21 eV Å along [1 0 0] and next to nothing across it.", "Spins at the conduction edge: the band's two branches lie within 1 meV of each other. The edge lies 0.087 Å⁻¹ from the zone-boundary point k = (0, 0, 0.5), where time reversal makes them meet, and 55 meV lower than the band there. That is more than the splitting, so the edge has been moved by something else, and no linear coefficient describes it.", "The remaining notes are on the crystal's structure and ground state.", "The crystal's relaxation moved far from the starting structure."]}, "run_times": {"this_property": ["r²SCAN single point, 2 runs (12 atoms): 9 s (36 k-points) and 17 s (120 k-points) on 4 vCPUs.", "r²SCAN single point with band energies (12 atoms, 36 k-points, bands at 56 k-points): 7 s on 16 vCPUs (AMD EPYC).", "r²SCAN single point with band energies, 2 runs (12 atoms, 36 k-points): 17 s (bands at 30 k-points) and 23 s (bands at 51 k-points) on 4 vCPUs (Intel Xeon).", "r²SCAN+SOC single point with band energies (12 atoms, 36 k-points, with a search for the band edges over many further k-points): 29 s on 16 vCPUs (AMD EPYC).", "Together these used 14 vCPU-minutes."]}}